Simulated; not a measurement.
{"formula": "HgTe", "space_group": "F-43m", "property": "the thermal expansion, the Grüneisen parameter, and the volume and bulk modulus when warm", "method": {"name": "quasi-harmonic phonons, starting from the crystal as relaxed in r²SCAN+rVV10", "program": "The DFT code; the learned potential PET-OMAD; the learned potential PET-MAD; the learned potential PET-OMat", "settings": {"functional": "r2SCAN", "axes": false}, "run_in": "r²SCAN+rVV10", "in_general": "Phonons at a few wavevectors are calculated with the crystal pulled and pushed, after relaxing it in the chosen functional. Grüneisen's relation gives the expansion, at the volume of 0 K. Further anharmonicity and magnetic disorder are left out. For 50 simple crystals at 300 K, PBEsol and r²SCAN were typically 5–10% off measurement, and one time in ten a quarter off (Adachi, 2009; Corruccini and Gniewek, 1961; others). The DFT code gives the forces and stresses. Our own scripts take the compliance and the phonons by finite differences, and sum over the modes. Learned potentials, on structures that they relaxed, usually guide the choice of wavevectors and swelling."}, "structure": {"cell": {"a": 6.526}, "sites": [["Hg", "4a", 0, 0, 0], ["Te", "4c", 0.25, 0.25, 0.25]], "relaxed_in": "r²SCAN+rVV10", "starting_structure": "a measured one from the Crystallography Open Database"}, "values": {"mean_linear_thermal_expansion_at_300_K_by_r²SCAN+rVV10_in_10⁻⁶/K": null, "mean_linear_thermal_expansion_from_300_to_1000_K_by_r²SCAN+rVV10_in_10⁻⁶/K": null, "mean_Grüneisen_parameter_at_300_K_by_r²SCAN+rVV10": null, "thermal_pressure_coefficient_at_300_K_by_r²SCAN+rVV10_in_MPa/K": null, "Reuss_bulk_modulus_at_300_K_by_r²SCAN+rVV10_in_GPa": null, "heat_capacity_at_constant_pressure_at_300_K_by_r²SCAN+rVV10_in_J/(K·mol_of_atoms)": null, "volume_at_300_K_with_vibrations_by_r²SCAN+rVV10_in_Å³_per_atom": null, "mean_linear_thermal_expansion_at_300_K_in_the_full_quasi-harmonic_approximation_by_r²SCAN+rVV10_in_10⁻⁶/K": null, "share_of_the_positive_part_of_the_expansion_at_300_K_that_modes_with_a_negative_Grüneisen_parameter_cancel_by_r²SCAN+rVV10_in_%": null}, "notes_on_the_results": {"notes": ["Thermal expansion, quasi-harmonic to first order, in the DFT code with r²SCAN+rVV10. The expansion isn't settled, since some modes change so steeply with strain that the approximation fails by 300 K, as it does near a soft mode or in a very anharmonic crystal. The mode most at fault lies at 15 cm⁻¹, with 78% of its kinetic energy on Hg, and has a Grüneisen parameter of −9.0. Taken at face value it gives a mean linear coefficient of 1.8 × 10⁻⁶/K. The numbers that follow may be far off, and aren't counted as results. The phonons are frozen waves at 6 special wavevectors, in supercells of up to 12 atoms, with the crystal pulled and pushed by up to 0.8%. The wavevectors were chosen by the learned potentials PET-MAD and PET-OMat, which give −0.7 and 12.1 × 10⁻⁶/K for the mean coefficient, on structures that the potentials relaxed and DFT didn't.", "At 300 K the mean linear coefficient is 1.8 × 10⁻⁶/K. The mean coefficient is −0.2 at 100 K, 1.5 at 200 K, 1.9 at 400 K, 2.0 at 500 K, 2.1 at 700 K, 2.1 at 1000 K and 2.2 at 1300 K, and averages 2.0 from 300 to 1000 K. The modes and the stiffness are kept as at 0 K, so a real crystal's coefficient usually rises further when hot.", "At 300 K the coefficient is the mean Grüneisen parameter, 0.20, times the heat capacity, 1.17 J/(K cm³), over three times the bulk modulus, 42.9 GPa by Reuss's bound, all at the volume that zero-point motion gives at 0 K. The first two multiply to the thermal pressure coefficient, by which the pressure rises at fixed volume: 0.23 MPa/K. The full quasi-harmonic approximation, which lets the crystal soften as it swells and here, as a simplification, takes each frequency as a straight line in the strain, gives 1.9 × 10⁻⁶/K, which is no surer.", "The lowest third of the modes, at 21 cm⁻¹ on average and with 77% of their kinetic energy on Hg, have a Grüneisen parameter of −2.94, and add −9.0 × 10⁻⁶/K to the mean coefficient. For the middle third (96 cm⁻¹, 56% on Hg) those are 1.74 and 5.3, and for the highest (133 cm⁻¹, 83% on Te) 1.87 and 5.6. Each parameter may be off by 0.4 or more.", "Modes with a negative Grüneisen parameter, which stiffen as the crystal swells, take 9.0 × 10⁻⁶/K from the mean coefficient, which is 83% of what the rest adds. They lie at 19 cm⁻¹ on average, with 77% of their kinetic energy on Hg.", "Zero-point motion changes the static crystal's volume by +0.25%, and warming to 300 K by a further −0.03%, which makes 34.81 Å³ per atom. That takes the bulk modulus from the static crystal's 43.4 GPa to 43.0. The heat capacity at 300 K is 24.5 J/(K·mol of atoms) at constant volume, and 24.5 at constant pressure.", "The calculated modes' frequencies follow, in cm⁻¹ at the volume of 0 K, with each one's Grüneisen parameter under an even pressure in brackets. At q = (1/6, 1/6, 1/6), which stands for 7.4% of the zone: 2 × 14 (−1.57), 42 (1.22), 2 × 111 (2.38), 131 (1.65). At L, which stands for 3.7% of the zone: 2 × 17 (−5.33), 79 (0.93), 2 × 120 (2.24), 137 (1.78). At q = (1/2, 1/6, 1/6), which stands for 22.2% of the zone: 20 (−2.81), 24 (−0.86), 64 (1.36), 121 (2.22), 122 (2.09), 134 (1.68). At q = (1/2, 1/2, 1/6), which stands for 22.2% of the zone: 19 (−3.13), 26 (−0.94), 73 (1.22), 121 (2.22), 124 (1.92), 139 (1.82). At q = (5/6, 1/6, 1/6), which stands for 22.2% of the zone: 15 (−9.18), 22 (−2.83), 84 (1.42), 125 (1.75), 130 (2.10), 139 (1.90). At q = (5/6, 1/2, 1/6), which stands for 22.2% of the zone: 21 (−2.53), 26 (−1.34), 80 (1.42), 123 (1.77), 131 (2.05), 142 (1.87). Here q is in the reciprocal axes of the conventional cell.", "In DFT the crystal is stable at the wavevectors that were calculated, near the volume that zero-point motion gives it, and hasn't been tested elsewhere. The electrons are smeared by 0.25 eV, which can hide an instability that comes from states near the Fermi level. The crystal is stable throughout the zone in the learned potentials PET-OMAD, PET-MAD and PET-OMat, on structures that the potentials relaxed and DFT didn't. Left out are defects, melting and other changes of phase, and any anharmonicity beyond the modes' shift with strain."]}, "run_times": {"this_calculation": ["The learned potential PET-OMAD, relaxation, and quasi-harmonic phonons in supercells (2-atom unit cell): 26 s on 4 vCPUs (AMD EPYC).", "The learned potential PET-MAD, relaxation, and quasi-harmonic phonons in supercells (2-atom unit cell): 46 s on 4 vCPUs (AMD EPYC).", "The learned potential PET-OMat, relaxation, and quasi-harmonic phonons in supercells (2-atom unit cell): 28 s on 4 vCPUs (AMD EPYC).", "r²SCAN+rVV10 single point, 10 runs: from 9 s (2 atoms, 15×15×15 k-mesh) to 4.0 min (4 atoms, 224 k-points) on 4 vCPUs (Intel Xeon), summing to 19 min.", "r²SCAN+rVV10 single point, 34 runs (12 atoms): from 48 s (72 k-points) to 4.4 min (84 k-points) on 16 vCPUs, summing to 52 min.", "Together these used 15 vCPU-hours."]}}